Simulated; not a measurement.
{"formula": "Zr6GaP2", "space_group": "P-62m", "property": "relaxed structure and formation energy", "method": {"name": "r²SCAN", "program": "dft", "known_error": "On compounds other than oxides and halides in our tests, it missed measured formation enthalpies by 0.06 eV per atom and volumes by 1.6% on average. Its competing phases and elements may have used any of our builds. Put on one zero, their energies agreed within 0.13 meV per atom in nine of ten, but about one magnetic run in fifty ended in another state."}, "notes": ["A learned potential took the relaxation's first steps, and DFT finished it. No distortion of lower symmetry was looked for, except any that an order of spins or orbitals brings, so the crystal may be unstable against one.", "The hull is built from a list of measured and predicted phases of these elements, in the same method. Most of those were relaxed by a learned potential and then loosely by DFT, which in a few left the potential's cell as it was.", "In our tests the cohesive energies of 22 transition metals missed by 0.4 eV per atom on average, and a compound carries its elements' errors in proportion.", "The states at the Fermi level are averaged over about 0.1 eV.", "A label such as Zr1 counts that element's sites, in the structure's order.", "Our list of phases has no other structure of this formula, so none was compared."], "values": {"formation_energy_eV_per_atom": -0.945, "energy_above_hull_meV_per_atom": 48, "cohesive_energy_eV_per_atom": 5.81, "band_gap_eV": 0.0, "states_at_fermi_level_per_eV_per_atom": 0.25, "unenhanced_sommerfeld_coefficient_mJ_per_K2_per_mol_of_atoms": 0.6, "density_g_per_cm3": 6.47, "volume_Å3_per_atom": 19.37, "magnetic_order": "none", "dimensions_of_bonding": 3, "is_polar": false, "nearest_neighbours_Å": {"Zr–Ga": 2.67, "Zr–P": 2.73}, "neighbours": {"Zr1": "4 P at 2.90 Å, 1 Ga at 3.00 Å and 12 Zr (6 at 3.05 to 3.25 and 6 at 3.79 to 3.82 Å)", "Zr2": "2 Ga at 2.67 Å, 2 P at 2.73 Å and 8 Zr (2 at 3.05, 2 at 3.24 and 4 at 3.25 Å)", "Ga": "9 Zr (6 at 2.67 and 3 at 3.00 Å) [tricapped trigonal prism]", "P": "9 Zr (3 at 2.73 and 6 at 2.90 Å)"}, "shortest_distances_of_other_pairs_Å": {"Ga–Ga": 3.82}, "lowest_mixture_of_other_formulas": [{"formula": "Zr4GaP", "space_group": "I422", "share_of_atoms": 0.667, "formation_energy_eV_per_atom": -0.892, "structure_is_from": "our own calculations"}, {"formula": "Zr7P4", "space_group": "C2/m", "share_of_atoms": 0.244, "formation_energy_eV_per_atom": -1.286, "structure_is_from": "the Materials Project"}, {"formula": "Zr3P", "space_group": "P4_2/n", "share_of_atoms": 0.089, "formation_energy_eV_per_atom": -0.944, "structure_is_from": "the Materials Project"}], "energy_above_that_mixture_meV_per_atom": 48}, "structure": {"cell": {"a": 7.26, "c": 3.818}, "sites": [["Zr", "3f", 0.4136, 0, 0], ["Zr", "3g", 0.742, 0, 0.5], ["Ga", "1a", 0, 0, 0], ["P", "2d", "1/3", "2/3", 0.5]], "relaxed_in": "r²SCAN", "before_relaxation": {"source": "a calculated one from the Alexandria database", "space_group": "P-62m", "cell": {"a": 7.281, "c": 3.823}, "sites": [["Zr", "3f", 0.414, 0, 0], ["Zr", "3g", 0.741, 0, 0.5], ["Ga", "1a", 0, 0, 0], ["P", "2d", "1/3", "2/3", 0.5]]}}, "notes_on_the_results": {"notes": ["Through its 4 P, Zr1 shares edges with 8 Zr, and corners with 16 Zr (Zr–P–Zr 70 to 139°). Through its 2 P, Zr2 shares edges with 2 Zr, and corners with 12 Zr (Zr–P–Zr 70 to 139°). That count leaves out Ga.", "The formation energy is relative to ω-Zr (lower in r²SCAN than its usual form), α-Ga and black P (measured enthalpies usually start from red P or else from white P, which lies higher).", "No lower state came from starting with parallel spins."]}, "run_times": {"relaxation_and_ground_state": ["The learned potential PET-MAD, first guess at the structure, which DFT may not use (9 atoms): 12 s on 4 vCPUs (AMD EPYC).", "r²SCAN single point, 5 runs (9 atoms): from 6 s (225 k-points, light settings) to 17 s (637 k-points) on 4 vCPUs (AMD EPYC), summing to 62 s.", "r²SCAN relaxation (9 atoms, 250 k-points, 6 steps): 22 s on 4 vCPUs (AMD EPYC).", "r²SCAN single point with band energies (9 atoms, 360 k-points, bands at 128 k-points): 10 s on 16 vCPUs (AMD EPYC).", "Together these used 9.1 vCPU-minutes."]}}